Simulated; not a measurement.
{"formula": "Re2Al", "space_group": "I4/mmm", "property": "relaxed structure and ground state", "method": {"name": "optB86b-vdW", "program": "VASP 6.6.1", "in_general": "The crystal is relaxed with density functional theory in VASP, a plane-wave PAW code, using optB86b-vdW, a nonlocal van der Waals functional, with spin. DFT starts from a learned potential's guess (PET-MAD or PET-OMat) where that lies near the starting structure, and from the starting structure too where the guess goes far. A few collinear magnetic orders are tried wherever a moment survives, and the relaxation keeps the starting symmetry unless such an order lowers it. All this is at 0 K, for perfectly ordered crystals, without zero-point energy, spin–orbit coupling or a Hubbard U. VASP gives the energies, forces and stresses, and our own optimiser moves the atoms and the cell, with the stress corrected for the finite cutoff."}, "structure": {"cell": {"a": 2.985, "c": 9.619}, "sites": [["Re", "4e", 0, 0, 0.3311], ["Al", "2a", 0, 0, 0]], "relaxed_in": "optB86b-vdW", "starting_structure": "a calculated one from the Materials Project", "before_relaxation": {"space_group": "I4/mmm", "cell": {"a": 2.994, "c": 9.54}, "sites": [["Re", "4e", 0, 0, 0.331], ["Al", "2a", 0, 0, 0]]}}, "values": {"volume_Å3_per_atom": 14.29, "density_g_per_cm3": 15.47, "formation_energy_eV_per_atom": -0.242, "band_gap_eV": 0.0, "magnetic_order": "none"}, "notes_on_the_results": {"notes": ["Relaxed Re₂Al: space group I4/mmm, 3 atoms in the primitive cell, 14.29 Å³ per atom, 15.47 g/cm³", "Neighbours: Re has 9 Re (4 at 2.63, 4 at 2.99 and 1 at 3.25 Å) and 4 Al at 2.66 Å [1 more Al at 3.19 Å]. Al has 8 Re at 2.66 Å and 4 Al at 2.99 Å.", "Formation energy: −0.242 eV per atom, from hcp Re (space group P6_3/mmc) and fcc Al (space group Fm-3m).", "Magnetism: no moments. No lower state came from starting with parallel or opposed spins.", "Band gap (optB86b-vdW): none, so it is a metal. The density of states at the Fermi level, averaged over about 0.1 eV, is 0.47 per eV per atom."]}, "run_times": {"this_calculation": ["VASP, optB86b-vdW single point, 8 runs (light settings): from 13 s (3 atoms, 512 k-points) to 74 s (6 atoms, 256 k-points, spin-polarised) on 16 vCPUs (AMD EPYC), summing to 5.2 min.", "The learned potential PET-OMat, finite-difference Hessian to precondition DFT's relaxation, 2 runs (3 atoms): 7 s each on 4 vCPUs (Intel Xeon).", "VASP, optB86b-vdW relaxation, 2 runs (3 atoms): 90 s (512 k-points, 5 steps) and 1.8 min (2,700 k-points, 4 steps) on 16 vCPUs (AMD EPYC).", "VASP, optB86b-vdW single point with band energies (3 atoms, 1,125 k-points, bands at 256 k-points): 37 s on 16 vCPUs (AMD EPYC).", "Together these used 2.4 vCPU-hours."]}}